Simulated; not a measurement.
{"formula": "Ba2CaSnS4", "space_group": "P2/m", "property": "surface energy and band edges", "of": {"face": "(0 0 1)", "termination": "half a plane of BaSn, with S at 1.75 Å beneath it as cut"}, "method": {"name": "r²SCAN+rVV10 on a slab, with HSE06 for the band edges that are marked so", "program": "dft", "known_error": "In our tests on ten faces, ionisation energies were on average 0.4 eV off in HSE06 and 0.8 in r²SCAN, and up to 1.1 and 1.7 too low (MgO), and seven faces' affinities 0.3 and 0.4 eV off on average, and up to 0.9 and 1.2; the surface energy is untested."}, "notes": ["The cut leaves half of one plane on each side, and a face that ends in a whole plane can have very different values.", "The cut breaks 9.4 Ba–S (3.16 Å) and 9.4 Sn–S (2.97 Å) bonds per nm², for the two new faces together.", "The slab is bare and stoichiometric. A learned potential (PET-OMat) chose its cut and starting positions, from which r²SCAN+rVV10 relaxed it, with its middle held. A reconstruction may have been missed.", "The values leave out spin–orbit coupling.", "The remaining notes are on the crystal's structure and ground state.", "The gap in r²SCAN+rVV10 is typically 20 to 30% too narrow, by our tests."], "structure": {"cell": {"a": 7.408, "b": 4.292, "c": 7.477, "beta": 109.38}, "sites": [["Ba", "1a", 0, 0, 0], ["Ba", "1f", 0, 0.5, 0.5], ["Ca", "1e", 0.5, 0.5, 0], ["Sn", "1g", 0.5, 0, 0.5], ["S", "2m", 0.2748, 0, 0.7629], ["S", "2n", 0.2722, 0.5, 0.2517]], "relaxed_in": "r²SCAN+rVV10", "starting_structure": "a calculated one from the Alexandria database", "slab": {"atoms": 48, "thickness_A": 21.2, "surface_cell": {"a": 7.41, "b": 8.58, "gamma": 90.0}}}, "values": {"surface_energy_J_per_m2": 0.56, "ionisation_energy_eV": 2.86, "electron_affinity_eV": 1.24, "ionisation_energy_hse06_eV": 3.08, "electron_affinity_hse06_eV": 0.95, "gap_at_face_eV": 1.62, "tensile_surface_stress_averaged_over_directions_N_per_m": 0.2, "outer_atoms_move_out_from_slab_middle_A": {"Ba": -0.19, "Sn": -0.51}}, "ground_state": {"method": "r²SCAN+rVV10", "program": "dft", "energy_above_hull_meV_per_atom": 99, "magnetic_order": "none"}, "run_times": {"this_property": ["The learned potential PET-OMat, first guess at the structure, which DFT may not use (8 atoms): 12 s on 4 vCPUs (AMD EPYC).", "The learned potential PET-OMat, screening and relaxations of candidate slabs, 3 runs (at most 128 atoms): from 33 s (1 face) to 2.8 min (13 faces) on 16 vCPUs (AMD EPYC), summing to 4.1 min.", "r²SCAN+rVV10 single point, 8 runs (cell with vacuum): from 8 s (24 atoms, 15 k-points) to 37 s (48 atoms, 9 k-points) on 16 vCPUs, summing to 2.6 min.", "r²SCAN+rVV10 single point, 5 runs: from 10 s (8 atoms, 60 k-points) to 22 s (32 atoms, 4 k-points, cell with vacuum) on 4 vCPUs (AMD EPYC), summing to 83 s.", "r²SCAN+rVV10 relaxation in a fixed cell, 6 runs (cell with vacuum): from 15 s (32 atoms, 4 k-points, 4 steps) to 52 s (48 atoms, 6 k-points, 6 steps) on 16 vCPUs, summing to 3.3 min.", "r²SCAN+rVV10 single point with band energies, 3 runs (cell with vacuum): from 42 s (32 atoms, 15 k-points, bands at 26 k-points) to 1.7 min (48 atoms, 9 k-points, bands at 20 k-points) on 16 vCPUs, summing to 3.6 min.", "r²SCAN+rVV10 single point with band energies, 2 runs (8 atoms, bands at 1 k-point): 8 s (45 k-points) and 10 s (48 k-points) on 4 vCPUs (AMD EPYC).", "HSE06 single point with band energies (8 atoms, 48 k-points, bands at 6 k-points): 25 s on 16 vCPUs (Intel Xeon).", "HSE06 single point, 3 runs (cell with vacuum): from 36 s to 82 s (both of those: 32 atoms, 4 k-points) on 16 vCPUs, summing to 2.8 min.", "Together these used 4.6 vCPU-hours.", "These runs were for 3 cuts of its faces together."]}}